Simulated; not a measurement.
{"formula": "Ni3AgZn4", "space_group": "R-3m", "property": "orbital make-up of the electronic states", "method": {"name": "r²SCAN, with Löwdin's projections of the states", "program": "our DFT code", "known_error": "In our tests on 61 crystals, our DFT code and VASP agreed within 0.05 eV on a centre and 1 point on a share nine times in ten, but another choice of orbitals often changes a share by 10 to 60% of itself, and typically moves a centre by 0.1 eV, or by 0.3 for an early metal's d and 0.7 for a metal's p."}, "notes": ["Our DFT code projects the states on free atoms' orbitals, made orthogonal by Löwdin's method, and our own script averages over energy, so counts and shares are approximate.", "A shell's centre is the mean energy of the middle 80% of its filled states, over all its element's atoms, and its marks are the means around their 10% and 90% points. Its count includes its share of the bonds, so a formally empty shell has one too.", "In our tests against measurement (in arXiv:1505.05245 and arXiv:2007.11150), r²SCAN put the d states of Zn and Cd 1.6 to 3.2 eV too high.", "Energies are from the Fermi level, and states are counted down to −12 eV, or −17 for Zn 3d. A shell may have gaps between its marks, so its centre is a mean and needn't be a level. Weight in a distant band can pull a mark far out, and the centre too.", "Densities of states are of both spins, and are converged to about 5%, except beside narrow peaks and in dips. Those at the Fermi level are averaged over about 0.1 eV, so beside a steep edge they take in its tail."], "caution": "Some of these results are doubtful; see the notes after them.", "structure": {"cell": {"a": 4.124, "c": 20.446}, "sites": [["Ni", "3a", 0, 0, 0], ["Ni", "6c", 0, 0, 0.2507], ["Ag", "3b", 0, 0, 0.5], ["Zn", "6c", 0, 0, 0.1183], ["Zn", "6c", 0, 0, 0.3705]], "relaxed_in": "r²SCAN", "starting_structure": "a calculated one from the Alexandria database"}, "values": {"filled_shells": {"Ni 3d": {"electrons_per_atom": 9.1, "centre_eV": -1.67, "lower_mark_eV": -3.1, "upper_mark_eV": -0.9}, "Ag 4d": {"electrons_per_atom": 9.8, "centre_eV": -5.79, "lower_mark_eV": -7.7, "upper_mark_eV": -4.3}, "Zn 3d": {"electrons_per_atom": 10.0, "centre_eV": -7.52, "lower_mark_eV": -8.0, "upper_mark_eV": -6.7}}, "states_at_the_fermi_level_per_eV_per_atom": 0.47, "mean_states_per_eV_per_atom_in_ranges_from_the_fermi_level": {"−1.5 to 0 eV": 1.21, "−0.3 to 0 eV": 0.58, "0 to 0.3 eV": 0.42, "0 to 1.5 eV": 0.31}, "shares_at_the_fermi_level_percent": {"Ni 3d": 53, "Ag 4d": 2, "Zn 3d": 1, "the rest": 44}, "states_at_the_fermi_level_per_eV_per_atom_of_its_element": {"Ni 3d": 0.67, "Ag 4d": 0.071, "Zn 3d": 0.01}}, "ground_state": {"method": "r²SCAN", "program": "our DFT code", "energy_above_hull_meV_per_atom": 74, "magnetic_order": "none"}, "notes_on_the_results": {"notes": ["Within 1.5 eV of the Fermi level the density of states, per eV and atom and averaged over about 0.1 eV, is highest (2.90) at −1.20 eV. It stays above half of that from −1.78 to −1.02 eV, which reaches beyond those 1.5 eV. Within 1.5 eV of the Fermi level it is lowest (0.23) at the upper end of that range.", "The rest of the states lies in shells that aren't named, such as most elements' outer s, or in no orbital, as between the atoms. At the Fermi level it is so large that the named shells are a poor description. Most metals' empty p shells aren't projected on, so their neighbours' counts and shares take in part of that weight."]}, "run_times": {"this_property": ["Our DFT code, r²SCAN single point with density of states (8 atoms, 10×10×10 k-mesh, 19×19×19 k-mesh for the density of states): 28 s on 16 vCPUs (AMD EPYC)."]}}